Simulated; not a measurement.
{"formula": "C4H10BN3", "space_group": "P2_1/c", "property": "electric field gradients and quadrupole couplings", "method": {"name": "r²SCAN+rVV10", "program": "dft", "known_error": "In our tests on 74 crystals, 83 quadrupole couplings of various elements lay typically 10% from the measured ones, and within 25% four times in five, though small ones can be far off."}, "notes": ["The gradients are for atoms at rest. Vzz is the tensor's principal value of largest size. A coupling is the size of eQVzz/h, for the isotope's tabulated quadrupole moment Q (Stone, IAEA, INDC(NDS)-0833, 2021). A site's number counts its element's sites in the structure's order.", "Our tests had no ²H, and no ¹⁴N in a molecule. Where water or a CH₃, NH₃ or NH₄ group turns, a measured coupling is an average, and can be far smaller.", "The remaining notes are on the crystal's structure and ground state.", "In a crystal of molecules, the gap in r²SCAN+rVV10 was typically 35 to 45% narrower than by G₀W₀ in our tests."], "values": {"sites": {"C1": {"Vzz_1e21_V_per_m2": 3.95, "asymmetry": 0.06}, "C2": {"Vzz_1e21_V_per_m2": -2.56, "asymmetry": 0.15}, "C3": {"Vzz_1e21_V_per_m2": -4.21, "asymmetry": 0.35}, "C4": {"Vzz_1e21_V_per_m2": 3.9, "asymmetry": 0.04}, "H1": {"Vzz_1e21_V_per_m2": 2.66, "asymmetry": 0.07, "isotope": "2H", "quadrupole_coupling_size_MHz": 0.184, "highest_NQR_line_MHz": 0.141}, "H2": {"Vzz_1e21_V_per_m2": 2.78, "asymmetry": 0.09, "isotope": "2H", "quadrupole_coupling_size_MHz": 0.192, "highest_NQR_line_MHz": 0.148}, "H3": {"Vzz_1e21_V_per_m2": 2.78, "asymmetry": 0.07, "isotope": "2H", "quadrupole_coupling_size_MHz": 0.192, "highest_NQR_line_MHz": 0.147}, "H4": {"Vzz_1e21_V_per_m2": 1.87, "asymmetry": 0.04, "isotope": "2H", "quadrupole_coupling_size_MHz": 0.13, "highest_NQR_line_MHz": 0.099}, "H5": {"Vzz_1e21_V_per_m2": 2.8, "asymmetry": 0.1, "isotope": "2H", "quadrupole_coupling_size_MHz": 0.194, "highest_NQR_line_MHz": 0.15}, "H6": {"Vzz_1e21_V_per_m2": 1.82, "asymmetry": 0.04, "isotope": "2H", "quadrupole_coupling_size_MHz": 0.126, "highest_NQR_line_MHz": 0.096}, "H7": {"Vzz_1e21_V_per_m2": 1.83, "asymmetry": 0.04, "isotope": "2H", "quadrupole_coupling_size_MHz": 0.126, "highest_NQR_line_MHz": 0.096}, "H8": {"Vzz_1e21_V_per_m2": 2.78, "asymmetry": 0.07, "isotope": "2H", "quadrupole_coupling_size_MHz": 0.192, "highest_NQR_line_MHz": 0.147}, "H9": {"Vzz_1e21_V_per_m2": 2.7, "asymmetry": 0.08, "isotope": "2H", "quadrupole_coupling_size_MHz": 0.186, "highest_NQR_line_MHz": 0.144}, "H10": {"Vzz_1e21_V_per_m2": 2.67, "asymmetry": 0.07, "isotope": "2H", "quadrupole_coupling_size_MHz": 0.184, "highest_NQR_line_MHz": 0.142}, "B": {"Vzz_1e21_V_per_m2": 0.58, "asymmetry": 0.51, "Vzz_axis": "towards a neighbouring C", "isotope": "11B", "quadrupole_coupling_size_MHz": 0.573, "highest_NQR_line_MHz": 0.298}, "N1": {"Vzz_1e21_V_per_m2": -8.77, "asymmetry": 0.79, "isotope": "14N", "quadrupole_coupling_size_MHz": 4.33, "highest_NQR_line_MHz": 4.11}, "N2": {"Vzz_1e21_V_per_m2": -6.21, "asymmetry": 0.73, "isotope": "14N", "quadrupole_coupling_size_MHz": 3.07, "highest_NQR_line_MHz": 2.86}, "N3": {"Vzz_1e21_V_per_m2": -4.83, "asymmetry": 0.07, "isotope": "14N", "quadrupole_coupling_size_MHz": 2.39, "highest_NQR_line_MHz": 1.83}}}, "structure": {"cell": {"a": 11.248, "b": 4.449, "c": 12.396, "beta": 102.13}, "sites": [["C", "4e", 0.0591, 0.2228, 0.1187], ["C", "4e", 0.2443, 0.1578, 0.8767], ["C", "4e", 0.2444, 0.5118, 0.2095], ["C", "4e", 0.4141, 0.6918, 0.3591], ["H", "4e", 0.0296, 0.6947, 0.8723], ["H", "4e", 0.06, -0.0219, 0.1178], ["H", "4e", 0.0813, 0.1904, 0.5435], ["H", "4e", 0.2087, 0.6562, 0.0257], ["H", "4e", 0.2724, 0.1911, 0.9646], ["H", "4e", 0.3072, 0.5614, 0.6346], ["H", "4e", 0.3805, 0.5571, 0.0991], ["H", "4e", 0.4117, 0.6025, 0.8113], ["H", "4e", 0.4174, 0.7464, 0.4453], ["H", "4e", 0.4941, 0.5613, 0.3514], ["B", "4e", 0.2856, 0.6759, 0.11], ["N", "4e", 0.1499, 0.2169, 0.3137], ["N", "4e", 0.1512, 0.1738, 0.711], ["N", "4e", 0.3037, 0.5228, 0.317]], "relaxed_in": "r²SCAN+rVV10", "starting_structure": "a measured one from the Crystallography Open Database"}, "ground_state": {"method": "r²SCAN+rVV10", "program": "dft", "energy_above_hull_meV_per_atom": 319, "magnetic_order": "none"}, "notes_on_the_results": {"notes": ["By Löwdin's projections, B's p orbital along the axis of Vzz holds 0.79 electrons, and the two across it 0.97 each on average. These counts move charge from anions to cations, so they compare only between sites with like neighbours, and to about 0.03 electron. In our tests an imbalance of under 0.2 electron followed the gradient poorly.", "The remaining notes are on the crystal's structure and ground state.", "Its volume ends 9% smaller than in the measured structure from which it began. The calculation leaves out thermal and zero-point expansion."]}, "run_times": {"this_property": ["r²SCAN+rVV10 single point with electric field gradients (72 atoms, 70 k-points): 20 s on 16 vCPUs (AMD EPYC).", "r²SCAN+rVV10 single point (72 atoms, 70 k-points): 34 s on 16 vCPUs (AMD EPYC).", "Together these used 14 vCPU-minutes."]}}